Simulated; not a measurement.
{"formula": "MnAm6Si2S14", "space_group": "P3", "property": "band gap", "method": {"name": "HSE06, without phonons or spin–orbit coupling", "program": "our DFT code", "known_error": "We have no test on such magnets, and in our tests on four magnetic dioxides of actinides HSE06 missed the measured gap by 0.3 eV on average."}, "notes": ["The least direct gap is taken within one spin.", "With americium this gap may depend on the code: in our one test, of its diiodide, VASP's was 0.4 eV narrower than our DFT code's.", "HSE06's band edges were sought on its k-mesh, at points where the ground state's bands lie at or near their edges, and where its own levels pointed to a narrower gap. So a place that symmetry doesn't fix is usually taken from those bands, and is only rough.", "HSE06 can hold up moments and open a false gap in a compound that is really a metal, as many with one d electron or a mixed valence are.", "HSE06 with spin–orbit coupling isn't set up here for magnets.", "Spin–orbit coupling, which is left out, splits a partly filled f shell, and may change this gap markedly.", "Coordinates of k are in the reciprocal axes of the conventional cell.", "The remaining notes are on the crystal's structure and ground state.", "Nearly all the compounds of Am from which the hull is built are copies of like elements' compounds, so a missing competing phase is likelier than usual.", "A partly filled 5f shell has several states in r²SCAN, and a calculation can end in one that is up to 0.1 eV per atom above the lowest, with another gap and another ranking of the magnetic orders. In our tests against measurement, r²SCAN bound trivalent americium too weakly, by about 0.8 eV for each Am atom, and tetravalent by 0.4. So it can make americium divalent where it really isn't.", "The ground state's moments on americium are the spins alone, without the orbital moments that spin–orbit coupling brings. In trivalent americium, the usual kind, the orbital moment cancels the spin, so americium may really have no moment.", "r²SCAN puts the filled 5f levels of americium too high and the empty ones too low, which can close a gap, and then makes its magnetic order unreliable.", "Without a U, r²SCAN can turn an insulating sulfide or selenide with moments into a metal, as r²SCAN did GaV₄S₈ in our tests, though most such metals had no gap in HSE06 either.", "r²SCAN can give a metal moments that are too large, or that the real one lacks, and can choose the wrong order."], "caution": "The crystal's structure or ground state is in some doubt; see the notes after the results.", "values": {"band_gap_eV": 0.76, "gap_type": "indirect", "valence_top_at": "near k = (0.67, −0.33, 0.25)", "conduction_bottom_at": "Γ", "least_direct_gap_eV": 0.83, "least_direct_gap_at": "near k = (0, 0, 0.17)", "band_gap_with_spin_orbit_eV": null}, "structure": {"cell": {"a": 10.057, "c": 5.75}, "sites": [["Mn", "1a", 0, 0, 0.0038], ["Am", "3d", 0.1269, 0.358, 0.2452], ["Am", "3d", 0.3591, 0.2338, 0.7315], ["Si", "1b", "1/3", "2/3", 0.662], ["Si", "1c", "2/3", "1/3", 0.1487], ["S", "1b", "1/3", "2/3", 0.0244], ["S", "1c", "2/3", "1/3", 0.5137], ["S", "3d", 0.0844, 0.2372, 0.7727], ["S", "3d", 0.1106, 0.587, 0.5173], ["S", "3d", 0.237, 0.1544, 0.2384], ["S", "3d", 0.5226, 0.1099, 0.01]], "relaxed_in": "r²SCAN", "starting_structure": "a guess, made by putting other elements into another crystal's structure, with its cell estimated from like compounds, by learned potentials and a fit to DFT's volumes"}, "ground_state": {"method": "r²SCAN", "program": "our DFT code", "energy_above_hull_meV_per_atom": 0, "band_gap_eV": 0.0, "band_gap_with_spin_orbit_eV": 0.0, "magnetic_order": "ferromagnetic"}, "notes_on_the_results": {"notes": ["Both edges belong to the majority spin.", "The structure was relaxed as a metal's, since r²SCAN leaves it no gap.", "The remaining notes are on the crystal's structure and ground state.", "Spin–orbit coupling takes the ground state's density of states at the Fermi level from 0.59 to 0.89 per eV per atom. So large a change may come from a sharp peak, and is then unreliable."]}, "run_times": {"this_property": ["Our DFT code, HSE06 single point with band energies, 3 runs (23 atoms, 36 k-points, spin-polarised): from 29 min (bands at 9 k-points) to 94 min (bands at 6 k-points) on 32 vCPUs (Intel Xeon), summing to 3.5 h.", "Our DFT code, PBEsol+U single point, 2 runs (23 atoms, 9 k-points, spin-polarised): 36 s to 13 min each on 4 vCPUs (Intel Xeon).", "Our DFT code, PBEsol+U search for the lowest filling of the orbitals (23 atoms, 9 k-points, spin-polarised, light settings): 12 min on 4 vCPUs (Intel Xeon).", "Together these used 113 vCPU-hours."]}}